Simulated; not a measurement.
{"formula": "Mg4PdZn3", "space_group": "P4/mmm", "property": "optical response and colour of a metal", "method": {"name": "r²SCAN", "program": "dft", "known_error": "In our tests on 21 metals, its reflectance near 633 nm missed the measured one by 4 percentage points in the median, but by 19 to 28 in copper, TiN and AuAl₂, and in an earlier test by 38 in VN."}, "notes": ["The spectrum is that of independent particles, without local fields or spin–orbit coupling. The free electrons' damping isn't calculated, but taken as 0.1 eV. The transitions between bands are smeared by 0.1 eV, and their lifetimes, which would smooth peaks and dips, are left out.", "A reflectance is a flat surface's at normal incidence, and the colour is that of its mirror reflection in daylight. They and ε are means over polarisations. The film is free-standing and has that mean ε, and the sunlight is AM1.5G. The sphere is far smaller than the wavelength, and a value for a range is a mean over photon energy.", "The lowest plasmon is taken as the first energy at which ε₁ rises through zero with an ε₂ under 2, or under 5 if that zero is sharp. The strongest peak of energy loss can lie far higher. Over 8 eV ε₁ often grazes zero, so the plasmon can be many eV wide, and another zero could have counted. Its energy hasn't been tested against measurement."], "values": {"unscreened_plasma_energy_of_free_electrons_eV": 7.26, "least_unscreened_plasma_energy_over_polarisations_eV": 6.66, "polarisation_of_plasmon_and_onset": "across c", "lowest_plasmon_eV": 12.34, "interband_onset_eV": null, "reflectance_percent": {"450 nm": 79, "550 nm": 84, "633 nm": 84, "650 nm": 84}, "permittivity_at_633_nm": {"ε1": -28, "ε2": 15}, "interband_ε2": {"0.5 eV": 78, "0.75 eV": 109, "1 eV": 74, "1.25 eV": 40, "1.5 eV": 27, "2 eV": 13, "3 eV": 6.7, "5 eV": 2.0}, "plasmonic_quality_−ε1/ε2_at_633_nm": 1.9, "colour_CIELAB": {"L*": 93, "a*": 0, "b*": 3, "C*": 3}, "sunlight_absorbed_by_an_opaque_piece_percent": 16, "daylight_through_a_10_nm_film_percent": 23, "width_of_hyperbolic_range_eV": 0.0, "absorption_of_a_small_sphere_in_water_um2_per_um3": {"400 to 700 nm": 11, "700 to 1350 nm": 1.5}, "mean_interband_ε2_from_800_to_2500_nm": 67}, "structure": {"cell": {"a": 3.215, "c": 13.073}, "sites": [["Mg", "2g", 0, 0, 0.1156], ["Mg", "2g", 0, 0, 0.3713], ["Pd", "1c", 0.5, 0.5, 0], ["Zn", "1d", 0.5, 0.5, 0.5], ["Zn", "2h", 0.5, 0.5, 0.2419]], "relaxed_in": "r²SCAN", "starting_structure": "a calculated one from the Alexandria database"}, "ground_state": {"method": "r²SCAN", "program": "dft", "energy_above_hull_meV_per_atom": 56, "magnetic_order": "none"}, "notes_on_the_results": {"notes": ["The free electrons' plasma energy is 7.26 eV (7.5 across c and 6.7 along c). The plasmon is given for light polarised across c, where the crystal conducts best. With the transitions between bands, the lowest plasmon lies at 12.34 eV, where that polarisation's ε₁ rises through zero and ε₂, with the free electrons' part, is 0.67.", "Up to 8 eV, the mean ε₂ of the transitions between bands has a local peak of 113 at 0.7 eV. For light polarised across c, the ε₂ of the transitions between bands is already over 1 at 0.3 eV, the lowest energy that is looked at, so no onset is given. A clear window, in which it stays under 1 just above the plasmon, is looked for only where the plasmon lies under 5 eV.", "At 633 nm, depending on the polarisation, it reflects 85% across c and 83% along c, a contrast of 2 points.", "The absorption of a small sphere of it in water has no strong, clear peak between 0.5 and 5 eV, but rises to 185 μm² per μm³ by 5 eV. The sphere's plasmon needs ε₁ near −3.5 and a small ε₂."]}, "run_times": {"this_property": ["r²SCAN single point with independent-particle optics (8 atoms, 484 k-points, 242-point k-mesh for the optics, 95 bands, k·p interpolation between the k-points): 66 s on 4 vCPUs (AMD EPYC)."]}}